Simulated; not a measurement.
{"material": "amorphous Ti₀.₉Lu₀.₁O₁.₉₅ on monolayer MoSe₂", "family": "amorphous insulators on monolayer channels", "design": {"channel": "MoSe2", "host": "Ti", "guest": "Lu", "share": 0.1, "nitrogen": 0}, "what": "one periodic stack of amorphous Ti₀.₉Lu₀.₁O₁.₉₅ and monolayer MoSe₂, with two interfaces", "formula": "Lu4Mo12Ti37H8O84Se24", "method": "A stack is periodic, with one perfect trigonal prismatic sheet of 12 formula units between the two faces of a film of the insulator. The film was melted and quenched alone by the learned potential PET-MAD, with every mass set to 25 u, and four hydrogens on each face, which extra anions balance (two H₂O in an oxide). Restraints kept it within 21 Å, the anions apart, and each hydrogen on an anion near its face. That potential, with D3's dispersion, laid the sheet on the film and set the stack's height. Then r²SCAN+rVV10 relaxed its atoms for up to about eight steps at Γ, and r²SCAN at one other k-point lined up the sheet and the film's middle by the potentials at their atoms. The insulator's edges are medians over 6 cells of the glass alone, which PET-MAD quenched and r²SCAN relaxed. They are from PBE0 with 1/ε∞ of exact exchange, in one snapshot of PET-MAD's zero-point and 300 K vibrations. The sheet is cut from the 2H crystal, as r²SCAN+rVV10 relaxes that. Its edges are the free sheet's in HSE06, each moved as spin–orbit coupling moves r²SCAN's. The code is our DFT code, but for the crystal, the spin–orbit shifts and the glass's ε∞, which are VASP's.", "check_against_measurements": {"summary": "This method failed its check, against 20 barriers for holes by photoemission on MoS₂ and WS₂ of one or more layers. A change of insulator was 1.31 eV off (root mean square), where 0.5 was allowed and predicting no change gives 1.28. The values were 1.0 eV off, and the worst, one each of TiO₂ and ZnO, 2.5 eV. Three changes of channel on silica were 0.95 eV off, against 0.57. Six conduction edges by internal photoemission were from 0.4 eV too low to 1.4 eV too high. These figures are from before hydrogen was tethered to the anions in the melt. The channel's gap, which the barrier for electrons subtracts, is unchecked, as are the density, the permittivity and the bonds.", "properties": {}}, "caveats": ["The barriers rest on the dipoles of the film's faces, which the potential and the assumed amount of hydrogen set, and the standard errors leave that out. The potential feels no long-range field, and nothing keeps a film unpolarised. So a stack's barriers are for the film's middle, between faces whose own can differ by 2 eV. An insulator that is grown on a sheet may meet it quite differently, and its screening of the sheet's gap isn't included.", "A stack has a gap if r²SCAN gives it over 0.3 eV at its one k-point. The others are averaged in, and the mean is unsound if they are the majority.", "By our own rule, a cell is partly crystallised if its cations' strongest Bragg peak is over half a perfect crystal's. Glassy ones have 0.15 to 0.4 of it, and some lie between.", "The hybrid's gaps of these glasses can miss those of real films by about 2 eV either way. Silica's is 9.9 eV against a measured 8.9 (Afanas'ev and Stesmans, 2000).", "The quick quench leaves defects in some films, such as molecules of water, or silicon with under four anions."], "this_stack": {"electron_barrier_ev": 0.142, "hole_barrier_ev": 2.791, "r2scan_gap_at_one_k_point_ev": 1.359}, "mean_of_all_stacks": {"electron_barrier_ev": 0.2, "hole_barrier_ev": 2.732, "percent_with_a_gap": 100.0}, "partly_crystallised": false, "strongest_bragg_peak_of_the_cations": 0.195, "closest_pair_across_without_hydrogen": {"atoms": "Se–O", "angstrom": 2.8}, "hydrogens_on_no_anion": 0, "oxygens_with_two_or_more_hydrogens": 0, "quench_ps": 14.4, "structure_from_learned_potential": {"lattice_angstrom": [[11.46, 0.0, 0.0], [-5.73, 9.924, 0.0], [0.0, 0.0, 23.314]], "sites_fractional": [["Mo", 0.1835, 0.6766, 0.0661], ["Se", 0.8511, 0.3429, 0.9941], ["Se", 0.8512, 0.3445, 0.134], ["Mo", 0.3505, 0.0097, 0.066], ["Se", 0.0189, 0.6784, 0.9942], ["Se", 0.0157, 0.6754, 0.1365], ["Mo", 0.1841, 0.1757, 0.0665], ["Se", 0.8516, 0.8437, 0.9959], ["Se", 0.8509, 0.8421, 0.1377], ["Mo", 0.3484, 0.5082, 0.0674], ["Se", 0.0175, 0.175, 0.9952], ["Se", 0.0187, 0.178, 0.1376], ["Mo", 0.5158, 0.8421, 0.067], ["Se", 0.1848, 0.5104, 0.9951], ["Se", 0.1817, 0.5092, 0.1375], ["Mo", 0.5169, 0.3427, 0.0654], ["Se", 0.1841, 0.0096, 0.9952], ["Se", 0.1845, 0.0095, 0.1375], ["Mo", 0.6831, 0.6769, 0.066], ["Se", 0.3493, 0.343, 0.9955], ["Se", 0.3514, 0.3419, 0.1375], ["Mo", 0.8531, 0.0099, 0.0673], ["Se", 0.5128, 0.6741, 0.9974], ["Se", 0.5168, 0.6761, 0.138], ["Mo", 0.6835, 0.1762, 0.0652], ["Se", 0.3511, 0.8429, 0.9954], ["Se", 0.3491, 0.8432, 0.1375], ["Mo", 0.8509, 0.5115, 0.0643], ["Se", 0.5169, 0.1755, 0.9943], ["Se", 0.5181, 0.1771, 0.1364], ["Mo", 0.0184, 0.8435, 0.0663], ["Se", 0.6827, 0.5113, 0.9938], ["Se", 0.6842, 0.5106, 0.1355], ["Mo", 0.0187, 0.343, 0.0655], ["Se", 0.6863, 0.0073, 0.9967], ["Se", 0.6844, 0.0112, 0.1374], ["Ti", 0.766, 0.4263, 0.4138], ["O", 0.6995, 0.1046, 0.7614], ["O", 0.9568, 0.5801, 0.4126], ["Ti", 0.445, 0.1255, 0.3803], ["O", 0.2265, 0.7069, 0.371], ["O", 0.0596, 0.8413, 0.3421], ["O", 0.7116, 0.9899, 0.4606], ["O", 0.0021, 0.5731, 0.2898], ["Ti", 0.9089, 0.1882, 0.7397], ["Ti", 0.0305, 0.6346, 0.4908], ["O", 0.4452, 0.9216, 0.7238], ["Ti", 0.2296, 0.6198, 0.5678], ["O", 0.8583, 0.5991, 0.5126], ["O", 0.1736, 0.4521, 0.8298], ["O", 0.3091, 0.0924, 0.3305], ["Ti", 0.7854, 0.0824, 0.6128], ["O", 0.7137, 0.4061, 0.7227], ["Ti", 0.875, 0.0081, 0.4332], ["O", 0.3319, 0.5716, 0.518], ["O", 0.3204, 0.0016, 0.6591], ["O", 0.3214, 0.7391, 0.6253], ["Ti", 0.9043, 0.2991, 0.512], ["Ti", 0.6185, 0.7681, 0.6238], ["Ti", 0.2545, 0.344, 0.815], ["O", 0.2331, 0.7223, 0.495], ["O", 0.9582, 0.8187, 0.5857], ["O", 0.0489, 0.2679, 0.6838], ["Ti", 0.4196, 0.9166, 0.6414], ["O", 0.7698, 0.727, 0.3153], ["Ti", 0.884, 0.8807, 0.6847], ["Ti", 0.3971, 0.5535, 0.6933], ["Ti", 0.0123, 0.0095, 0.824], ["Ti", 0.5006, 0.4357, 0.4145], ["O", 0.2789, 0.2176, 0.6361], ["O", 0.0854, 0.818, 0.4805], ["O", 0.8002, 0.5492, 0.6256], ["O", 0.0132, 0.5088, 0.6827], ["O", 0.5233, 0.737, 0.6955], ["Ti", 0.9697, 0.6885, 0.6265], ["O", 0.9324, 0.2892, 0.2566], ["O", 0.981, 0.7602, 0.6986], ["Lu", 0.699, 0.4026, 0.5581], ["O", 0.2397, 0.0403, 0.5451], ["O", 0.5027, 0.1761, 0.7599], ["O", 0.4136, 0.4466, 0.8422], ["O", 0.5443, 0.0524, 0.3594], ["O", 0.2652, 0.5723, 0.7268], ["O", 0.5162, 0.6079, 0.448], ["O", 0.2017, 0.2351, 0.5134], ["O", 0.225, 0.0855, 0.7473], ["O", 0.5654, 0.3018, 0.3975], ["Ti", 0.8706, 0.3994, 0.2821], ["Ti", 0.0713, 0.6847, 0.3525], ["Ti", 0.9922, 0.3702, 0.6358], ["Ti", 0.1757, 0.1859, 0.7025], ["O", 0.6962, 0.5422, 0.417], ["O", 0.9531, 0.201, 0.5761], ["O", 0.5487, 0.3778, 0.6326], ["O", 0.802, 0.9903, 0.7095], ["O", 0.067, 0.0913, 0.3951], ["O", 0.802, 0.9278, 0.6075], ["Ti", 0.6612, 0.6937, 0.3761], ["O", 0.5125, 0.5174, 0.3498], ["O", 0.2219, 0.4287, 0.4122], ["O", 0.7289, 0.7138, 0.6665], ["O", 0.0388, 0.0309, 0.6622], ["O", 0.1824, 0.1742, 0.8607], ["Ti", 0.1267, 0.0213, 0.337], ["Ti", 0.658, 0.506, 0.682], ["Ti", 0.3497, 0.024, 0.7498], ["O", 0.795, 0.8014, 0.4321], ["O", 0.7905, 0.9994, 0.3636], ["O", 0.6483, 0.7386, 0.8912], ["Ti", 0.5634, 0.9373, 0.5167], ["Ti", 0.9622, 0.7394, 0.7846], ["Ti", 0.659, 0.2281, 0.7176], ["O", 0.5376, 0.5309, 0.7295], ["O", 0.0472, 0.1611, 0.7753], ["O", 0.4848, 0.4107, 0.5077], ["O", 0.4884, 0.2171, 0.5481], ["O", 0.2903, 0.3594, 0.7367], ["Lu", 0.3424, 0.652, 0.4281], ["O", 0.4161, 0.946, 0.5555], ["O", 0.7009, 0.1015, 0.551], ["Ti", 0.6825, 0.8952, 0.866], ["O", 0.8728, 0.0, 0.8628], ["O", 0.0496, 0.8725, 0.8425], ["O", 0.7645, 0.3317, 0.4778], ["O", 0.6249, 0.8222, 0.7931], ["O", 0.3313, 0.2651, 0.4235], ["O", 0.9662, 0.204, 0.4584], ["O", 0.8665, 0.3682, 0.5802], ["Lu", 0.0637, 0.0666, 0.5718], ["O", 0.077, 0.6537, 0.5769], ["O", 0.9157, 0.8862, 0.7636], ["O", 0.6877, 0.6803, 0.5449], ["O", 0.7261, 0.3828, 0.2418], ["O", 0.5511, 0.7905, 0.5487], ["O", 0.7944, 0.6281, 0.8033], ["Ti", 0.8504, 0.767, 0.5107], ["Ti", 0.4197, 0.182, 0.6209], ["O", 0.8155, 0.2186, 0.671], ["O", 0.9442, 0.3428, 0.7735], ["Ti", 0.6169, 0.9491, 0.3882], ["O", 0.0384, 0.4641, 0.4959], ["O", 0.6013, 0.9411, 0.6422], ["Ti", 0.616, 0.9257, 0.7323], ["O", 0.936, 0.9601, 0.5028], ["O", 0.5474, 0.7726, 0.3669], ["Ti", 0.348, 0.2095, 0.4988], ["O", 0.5579, 0.9465, 0.8806], ["O", 0.4685, 0.8779, 0.4491], ["O", 0.1604, 0.4617, 0.604], ["O", 0.805, 0.3538, 0.3534], ["O", 0.3556, 0.0549, 0.4506], ["O", 0.0611, 0.645, 0.7866], ["O", 0.0577, 0.0562, 0.2735], ["O", 0.3096, 0.9424, 0.8196], ["Ti", 0.1532, 0.267, 0.4382], ["Ti", 0.2685, 0.9136, 0.5026], ["Ti", 0.494, 0.5751, 0.5272], ["O", 0.4699, 0.5778, 0.6155], ["Ti", 0.0867, 0.5178, 0.7547], ["O", 0.5667, 0.1639, 0.6504], ["Lu", 0.6072, 0.6172, 0.8155], ["H", 0.8672, 0.7699, 0.318], ["H", 0.6714, 0.4177, 0.2569], ["H", 0.9693, 0.0471, 0.2755], ["H", 0.0202, 0.3012, 0.264], ["H", 0.2189, 0.9066, 0.8358], ["H", 0.4831, 0.9475, 0.8617], ["H", 0.236, 0.5317, 0.8509], ["H", 0.2396, 0.1634, 0.8879]]}, "structure_after_r2scan": {"lattice_angstrom": [[11.46, 0.0, 0.0], [-5.73, 9.924, 0.0], [0.0, 0.0, 23.314]], "sites_fractional": [["Mo", 0.1821, 0.6181, 0.0625], ["Se", 0.8493, 0.2848, 0.9899], ["Se", 0.8488, 0.2849, 0.1324], ["Mo", 0.3497, 0.9516, 0.0625], ["Se", 0.0164, 0.6187, 0.9907], ["Se", 0.0145, 0.6165, 0.1335], ["Mo", 0.1822, 0.1173, 0.0635], ["Se", 0.85, 0.7848, 0.9911], ["Se", 0.849, 0.7838, 0.1342], ["Mo", 0.3474, 0.4498, 0.064], ["Se", 0.0167, 0.1174, 0.9918], ["Se", 0.0156, 0.119, 0.1343], ["Mo", 0.5144, 0.7829, 0.0625], ["Se", 0.1829, 0.4512, 0.9915], ["Se", 0.1801, 0.4507, 0.1343], ["Mo", 0.5155, 0.2843, 0.0624], ["Se", 0.1826, 0.9516, 0.9914], ["Se", 0.1825, 0.9502, 0.1343], ["Mo", 0.6815, 0.6189, 0.0621], ["Se", 0.348, 0.2841, 0.9922], ["Se", 0.3495, 0.2835, 0.1348], ["Mo", 0.851, 0.951, 0.063], ["Se", 0.5107, 0.6135, 0.9925], ["Se", 0.5154, 0.6179, 0.1345], ["Mo", 0.6825, 0.1192, 0.0617], ["Se", 0.3488, 0.7844, 0.991], ["Se", 0.3487, 0.7845, 0.1338], ["Mo", 0.8488, 0.4513, 0.0614], ["Se", 0.515, 0.1183, 0.9907], ["Se", 0.5167, 0.1185, 0.1337], ["Mo", 0.0157, 0.7842, 0.0626], ["Se", 0.6813, 0.452, 0.9904], ["Se", 0.6824, 0.453, 0.1322], ["Mo", 0.0149, 0.2843, 0.0621], ["Se", 0.6849, 0.9513, 0.9929], ["Se", 0.6823, 0.9517, 0.1333], ["Ti", 0.7622, 0.4351, 0.4133], ["O", 0.7044, 0.125, 0.7622], ["O", 0.9514, 0.5945, 0.4134], ["Ti", 0.4425, 0.14, 0.3802], ["O", 0.2211, 0.7208, 0.3734], ["O", 0.0509, 0.8524, 0.3419], ["O", 0.7094, 0.007, 0.4608], ["O", 0.9967, 0.5777, 0.2934], ["Ti", 0.9097, 0.2067, 0.7413], ["Ti", 0.029, 0.6496, 0.4902], ["O", 0.4497, 0.9441, 0.7248], ["Ti", 0.2335, 0.6429, 0.5699], ["O", 0.8571, 0.6177, 0.514], ["O", 0.1719, 0.471, 0.8289], ["O", 0.3039, 0.1042, 0.332], ["Ti", 0.7858, 0.1012, 0.6135], ["O", 0.7213, 0.4274, 0.7244], ["Ti", 0.8722, 0.0225, 0.4335], ["O", 0.3328, 0.59, 0.5194], ["O", 0.3258, 0.026, 0.6605], ["O", 0.3205, 0.7613, 0.6282], ["Ti", 0.9008, 0.3129, 0.5125], ["Ti", 0.6214, 0.7892, 0.6241], ["Ti", 0.2568, 0.366, 0.8164], ["O", 0.2306, 0.7351, 0.496], ["O", 0.959, 0.8381, 0.5862], ["O", 0.0509, 0.2874, 0.6845], ["Ti", 0.4231, 0.9394, 0.6431], ["O", 0.7662, 0.7467, 0.3166], ["Ti", 0.8884, 0.8993, 0.6852], ["Ti", 0.401, 0.5732, 0.6945], ["Ti", 0.0144, 0.0298, 0.8256], ["Ti", 0.5011, 0.4514, 0.4161], ["O", 0.2808, 0.2379, 0.6371], ["O", 0.086, 0.8324, 0.4781], ["O", 0.803, 0.5687, 0.627], ["O", 0.014, 0.5267, 0.6831], ["O", 0.527, 0.758, 0.6959], ["Ti", 0.9719, 0.7086, 0.6263], ["O", 0.9696, 0.3041, 0.268], ["O", 0.9828, 0.7808, 0.6984], ["Lu", 0.7009, 0.4226, 0.5597], ["O", 0.2321, 0.0512, 0.5423], ["O", 0.5059, 0.1976, 0.7607], ["O", 0.4148, 0.4697, 0.8437], ["O", 0.5408, 0.0657, 0.3598], ["O", 0.2659, 0.5901, 0.7256], ["O", 0.5176, 0.6253, 0.4498], ["O", 0.2001, 0.2509, 0.514], ["O", 0.2282, 0.105, 0.7475], ["O", 0.5641, 0.3168, 0.3962], ["Ti", 0.8878, 0.3964, 0.288], ["Ti", 0.0655, 0.696, 0.3528], ["Ti", 0.9944, 0.3891, 0.6365], ["Ti", 0.1769, 0.2055, 0.7037], ["O", 0.6944, 0.5561, 0.4168], ["O", 0.9537, 0.2185, 0.5765], ["O", 0.5533, 0.4011, 0.6364], ["O", 0.8024, 0.0067, 0.7104], ["O", 0.0638, 0.1022, 0.3966], ["O", 0.8047, 0.9469, 0.6081], ["Ti", 0.6548, 0.7071, 0.3767], ["O", 0.5067, 0.5344, 0.352], ["O", 0.2218, 0.4431, 0.4145], ["O", 0.7314, 0.7336, 0.6671], ["O", 0.0407, 0.0514, 0.6626], ["O", 0.1854, 0.1953, 0.86], ["Ti", 0.1218, 0.0321, 0.3374], ["Ti", 0.6664, 0.5299, 0.6857], ["Ti", 0.3531, 0.0441, 0.7511], ["O", 0.7903, 0.8142, 0.4342], ["O", 0.786, 0.0102, 0.3641], ["O", 0.6434, 0.7563, 0.8932], ["Ti", 0.5619, 0.9553, 0.5175], ["Ti", 0.9655, 0.7614, 0.7852], ["Ti", 0.6633, 0.2478, 0.7199], ["O", 0.542, 0.552, 0.7316], ["O", 0.0485, 0.1791, 0.7749], ["O", 0.485, 0.4267, 0.5082], ["O", 0.4839, 0.2335, 0.5518], ["O", 0.2928, 0.3786, 0.7383], ["Lu", 0.3408, 0.6675, 0.4289], ["O", 0.4153, 0.9632, 0.556], ["O", 0.7014, 0.1201, 0.5511], ["Ti", 0.6832, 0.9162, 0.8704], ["O", 0.8725, 0.018, 0.8627], ["O", 0.0511, 0.8921, 0.8432], ["O", 0.7589, 0.3471, 0.4794], ["O", 0.6285, 0.8411, 0.7949], ["O", 0.3311, 0.2794, 0.4249], ["O", 0.9645, 0.2172, 0.459], ["O", 0.8664, 0.3849, 0.5807], ["Lu", 0.0607, 0.0822, 0.5717], ["O", 0.0759, 0.6688, 0.5767], ["O", 0.9221, 0.9085, 0.7639], ["O", 0.6857, 0.6977, 0.5477], ["O", 0.7459, 0.3555, 0.2412], ["O", 0.5499, 0.8087, 0.55], ["O", 0.7962, 0.6502, 0.8022], ["Ti", 0.846, 0.7823, 0.5106], ["Ti", 0.4272, 0.2104, 0.6258], ["O", 0.8185, 0.2361, 0.6715], ["O", 0.9436, 0.362, 0.7733], ["Ti", 0.6136, 0.9631, 0.3889], ["O", 0.032, 0.4764, 0.4941], ["O", 0.6034, 0.9604, 0.6427], ["Ti", 0.6198, 0.9429, 0.7349], ["O", 0.9332, 0.9749, 0.503], ["O", 0.54, 0.7857, 0.3688], ["Ti", 0.3459, 0.2243, 0.5004], ["O", 0.5654, 0.9783, 0.8765], ["O", 0.4652, 0.8934, 0.4506], ["O", 0.1611, 0.4819, 0.6037], ["O", 0.8088, 0.3564, 0.3583], ["O", 0.361, 0.0743, 0.452], ["O", 0.0642, 0.6664, 0.7853], ["O", 0.0548, 0.0699, 0.274], ["O", 0.3115, 0.9602, 0.8204], ["Ti", 0.1513, 0.2799, 0.4387], ["Ti", 0.2679, 0.9295, 0.5024], ["Ti", 0.4924, 0.5911, 0.5284], ["O", 0.4689, 0.596, 0.617], ["Ti", 0.0891, 0.5374, 0.7551], ["O", 0.5735, 0.1855, 0.6518], ["Lu", 0.609, 0.6389, 0.8181], ["H", 0.8628, 0.7816, 0.3199], ["H", 0.6931, 0.3996, 0.2449], ["H", 0.961, 0.0157, 0.2629], ["H", 0.0113, 0.2499, 0.2733], ["H", 0.223, 0.9287, 0.8382], ["H", 0.4777, 0.9635, 0.8653], ["H", 0.2132, 0.5394, 0.8582], ["H", 0.2397, 0.1886, 0.8903]]}, "definitions": "The barrier for holes is the channel's valence edge less the insulator's, and that for electrons is the insulator's conduction edge less the channel's. By our own rule, the glass's valence edge passes over one filled level for every 20 anions, which in oxides usually puts it 0.2 to 0.7 eV under the highest, and with nitrogen can put it further. Its conduction edge passes over up to as many empty levels that are spread over fewer than ten atoms.", "run_times": ["r²SCAN and HSE06 on the channel in our DFT code, 2 runs (3 to 12 atoms): 10 to 58 s each on 16 vCPUs (AMD EPYC).", "melt, quench and vibrations of the glass with PET-MAD, 6 runs (106 atoms): 2,123 to 3,692 s each on 4 vCPUs (AMD EPYC).", "r²SCAN relaxation of the glass in our DFT code, 6 runs (106 atoms): 221 to 497 s each on 16 vCPUs (AMD EPYC).", "levels of the glass in our DFT code, once with HSE06 and twice with dielectric-dependent PBE0, 6 runs (106 atoms): 310 to 651 s each on 16 vCPUs (AMD EPYC, Intel Xeon).", "melt and quench of the film with PET-MAD, 16 runs (133 atoms): 1,618 to 2,297 s each on 4 vCPUs (AMD EPYC).", "relaxation of the sheet on the film with PET-MAD and D3, 16 runs (169 atoms): 446 to 857 s each on 4 vCPUs (AMD EPYC).", "r²SCAN+rVV10 relaxation of the stack in our DFT code, 15 runs (169 atoms): 89 to 250 s each on 16 vCPUs (AMD EPYC).", "r²SCAN+rVV10 relaxation of the stack in our DFT code, with no result as it stopped with an error, 2 runs: 233 to 266 s each on 16 vCPUs (AMD EPYC, Intel Xeon)."]}